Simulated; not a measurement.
{"formula": "YCoNi", "space_group": "P-6m2", "property": "orbital make-up of the electronic states", "method": {"name": "r²SCAN, with Löwdin's projections of the states", "program": "our DFT code", "known_error": "In our tests on 61 crystals, our DFT code and VASP agreed within 0.05 eV on a centre and 1 point on a share nine times in ten, but another choice of orbitals often changes a share by 10 to 60% of itself, and typically moves a centre by 0.1 eV, or by 0.3 for an early metal's d and 0.7 for a metal's p."}, "notes": ["Our DFT code projects the states on free atoms' orbitals, made orthogonal by Löwdin's method, and our own script averages over energy, so counts and shares are approximate.", "A shell's centre is the mean energy of the middle 80% of its filled states, over all its element's atoms, and its marks are the means around their 10% and 90% points. Its count includes its share of the bonds, so a formally empty shell has one too.", "Energies are from the Fermi level, and states are counted down to −12 eV, or −17 for Y 4d. A shell may have gaps between its marks, so its centre is a mean and needn't be a level. Weight in a distant band can pull a mark far out, and the centre too.", "Densities of states are of both spins, and are converged to about 5%, except beside narrow peaks and in dips. Those at the Fermi level are averaged over about 0.1 eV, so beside a steep edge they take in its tail.", "The rest of the states lies in shells that aren't named, such as most elements' outer s, or in no orbital, as between the atoms. Most metals' empty p shells aren't projected on, so their neighbours' counts and shares take in part of that weight.", "The d shell of Y is wide enough to take in part of the neighbours' states, so its weight in the filled states and at the Fermi level can be too high.", "The remaining notes are on the crystal's structure and ground state.", "r²SCAN puts the magnetic metals Cr, Fe and Co too low in energy beside many of their compounds, so one that has been made can seem unstable, most of all where that element is among its competing phases.", "A non-collinear magnetic order, of which none was calculated, may be lower.", "r²SCAN can give a metal moments that are too large, or that the real one lacks, and can choose the wrong order."], "caution": "The crystal's structure or ground state is in some doubt; see the notes after the results.", "values": {"filled_shells": {"Y 4d": {"electrons_per_atom": 2.2, "centre_eV": -2.36, "lower_mark_eV": -4.2, "upper_mark_eV": -0.7}, "Co 3d": {"electrons_per_atom": 7.9, "centre_eV": -2.07, "lower_mark_eV": -3.5, "upper_mark_eV": -0.5}, "Ni 3d": {"electrons_per_atom": 8.9, "centre_eV": -2.07, "lower_mark_eV": -3.2, "upper_mark_eV": -0.7}}, "states_at_the_fermi_level_per_eV_per_atom": 0.24, "mean_states_per_eV_per_atom_in_ranges_from_the_fermi_level": {"−1.5 to 0 eV": 1.38, "−0.3 to 0 eV": 0.32, "0 to 0.3 eV": 0.38, "0 to 1.5 eV": 0.82}, "shares_at_the_fermi_level_percent": {"Co 3d": 33, "Y 4d": 25, "Ni 3d": 23, "the rest": 19}, "states_at_the_fermi_level_per_eV_per_atom_of_its_element": {"Y 4d": 0.18, "Co 3d": 0.24, "Ni 3d": 0.16}}, "structure": {"cell": {"a": 3.95, "c": 3.814}, "sites": [["Y", "1a", 0, 0, 0], ["Co", "1d", "1/3", "2/3", 0.5], ["Ni", "1f", "2/3", "1/3", 0.5]], "relaxed_in": "r²SCAN", "starting_structure": "a calculated one from the Alexandria database"}, "ground_state": {"method": "r²SCAN", "program": "our DFT code", "energy_above_hull_meV_per_atom": 121, "magnetic_order": "antiferromagnetic"}, "notes_on_the_results": {"notes": ["Within 1.5 eV of the Fermi level the density of states, per eV and atom and averaged over about 0.1 eV, is highest (1.98) at −0.40 eV. Within 1.5 eV of the Fermi level it is lowest (0.24) at the Fermi level.", "The remaining notes are on the crystal's structure and ground state.", "Another structure of this formula, one from the Materials Project in space group Imma, lies 61 meV per atom below the crystal.", "In its magnetic order, a distortion strains the crystal by up to 0.4% and shifts atoms by up to 0.01 Å, which is averaged out in the structure that is given."]}, "run_times": {"this_property": ["Our DFT code, r²SCAN single point with density of states (6 atoms, 405 k-points, 2,890-point k-mesh for the density of states, spin-polarised): 33 s on 16 vCPUs (AMD EPYC)."]}}